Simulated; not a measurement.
{"formula": "Y3.833Sc2.167WO12", "space_group": "R-3", "property": "random alloy", "of": {"alloy": "(Y1-xScx)6WO12", "x": 0.361}, "method": {"name": "r²SCAN on a special quasirandom cell of 114 atoms, at 0 K and without the entropy of mixing; the gap is HSE06's without spin–orbit coupling, self-consistent on one k-point, plus what a dense mesh adds in the end members, and with degenerate band edges averaged", "program": "The DFT code, and icet 4.0 for the arrangement"}, "notes": ["The gap with spin–orbit coupling is HSE06's, less the 0.08 eV that the coupling takes from the end members' gaps in r²SCAN, in proportion.", "The distances are means over each shared site's 6 nearest atoms.", "The formation energy is relative to hcp Y (ferromagnetic in r²SCAN, unlike the real metal; the moments lower that metal by about 40 meV per Y atom), hcp Sc (ferromagnetic in r²SCAN, unlike the real metal; the moments lower that metal by about 40 meV per Sc atom), bcc W and O₂ molecules.", "Coordinates of k are in the reciprocal axes of the conventional cell."], "caution": "Some of these results are doubtful; see the notes after them.", "structure": {"cell": {"a": 9.596, "c": 9.12}, "sites": [[{"Y": 0.639, "Sc": 0.361}, "18f", 0.0378, 0.2517, 0.642], ["W", "3a", 0, 0, 0], ["O", "18f", 0.0284, 0.2209, 0.3982], ["O", "18f", 0.0307, 0.1818, 0.8848]], "relaxed_in": "r²SCAN", "starting_structure": "one between the relaxed Y6WO12 and Sc6WO12, both begun in the structure of Y6WO12, which is a measured one from the Crystallography Open Database"}, "values": {"band_gap_eV": 4.66, "band_gap_with_spin_orbit_eV": 4.58, "gap_type": null, "bowing_at_this_x_eV": null, "end_members_gaps_in_this_structure_eV": {"Y6WO12": 4.56, "Sc6WO12": 4.68}, "mixing_energy_meV_per_atom": 13.7, "interaction_parameter_eV_per_shared_site": 0.187, "formation_energy_eV_per_atom": -3.589, "density_g_per_cm3": 5.58, "volume_Å3_per_atom": 12.76, "volume_above_vegards_law_percent": 0.6, "mean_nearest_neighbour_distances_Å": {"Y–O": 2.28, "Sc–O": 2.17}}, "ground_state": {"method": "r²SCAN", "program": "dft", "energy_above_hull_meV_per_atom": 25}, "notes_on_the_results": {"notes": ["The valence top has only 34% of its weight near k = (0.47, −0.4, 0.17), unlike an end member's, so the gap counts as neither direct nor indirect. It may be narrower in a larger cell.", "The bowing has no value, since a band edge is unlike the end members'. Taken as they stand, the gaps would give −0.04 eV.", "That figure is of the gap from near k = (0.47, −0.4, 0.17) to near k = (0.02, 0.92, 0.04), which is 4.56 eV in Y6WO12 and 4.81 in Sc6WO12.", "Among measured and predicted phases the hull is of Y6WO12 (R-3), Sc2O3 (Ia-3) and Y2WO6 (P2/c), and lies 11 meV per atom below the end members in this structure, from which the mixing energy is taken.", "The structure is the supercell's average, in Y6WO12's symmetry, and the atoms lie up to 0.24 Å from its sites. A learned potential took the relaxation's first steps, and DFT finished it."], "on_the_method": {"known_error": "In our tests on 35 oxides of early transition metals to which it gave over 4 eV, HSE06's gap was always wider than the measured one, mostly an edge of absorption, by 1.0 eV on average."}}, "run_times": {"this_property": ["r²SCAN single point (19 atoms, 54 k-points, spin-polarised): 3 s on one H100 GPU.", "r²SCAN single point, 2 runs (19 atoms): 7 s (3×3×3 k-mesh) and 14 s (160 k-points) on 4 vCPUs.", "r²SCAN relaxation (19 atoms, 54 k-points, 5 steps): 10 s on 16 vCPUs (AMD EPYC).", "r²SCAN single point with band energies, 2 runs (19 atoms, 54 k-points): 7 s (bands at 63 k-points) and 8 s (bands at 53 k-points) on 16 vCPUs (AMD EPYC).", "r²SCAN single point with band energies (19 atoms, 54 k-points, bands at 15 k-points): 10 s on 4 vCPUs (AMD EPYC).", "r²SCAN+SOC single point with band energies (19 atoms, 3×3×3 k-mesh, bands at 12 k-points): 10 s on 16 vCPUs (AMD EPYC).", "The learned potential PET-MAD, first guess at the structure, which DFT may not use (19 atoms): 11 s on 4 vCPUs (Intel Xeon).", "r²SCAN single point, 4 runs (19 atoms): from 11 s (48 k-points) to 16 s (54 k-points, spin-polarised) on 4 vCPUs (AMD EPYC), summing to 55 s.", "r²SCAN relaxation, 2 runs: 8 s (19 atoms, 54 k-points, 5 steps) and 76 s (114 atoms, 2×2×2 k-mesh, 6 steps) on 16 vCPUs (AMD EPYC).", "r²SCAN single point with band energies, 3 runs: from 8 s (19 atoms, 54 k-points, bands at 49 k-points) to 54 s (114 atoms, 1 k-point, bands at 14 k-points) on 16 vCPUs (AMD EPYC), summing to 72 s.", "r²SCAN single point with band energies, 4 runs (19 atoms): from 6 s (6 k-points, bands at 6 k-points) to 9 s (54 k-points, bands at 15 k-points) on 4 vCPUs (AMD EPYC), summing to 31 s.", "The learned potential PET-MAD, relaxations of the shaken end members, with the choice of their supercell (114 atoms): 44 s on 4 vCPUs (Intel Xeon).", "HSE06 single point with band energies, 4 runs (19 atoms, bands at 6 k-points): from 20 s to 34 s (both of those: 6 k-points) on 16 vCPUs (AMD EPYC), summing to 1.7 min.", "icet and the learned potential PET-MAD, search for a special quasirandom structure, and its relaxation to start DFT from (114 atoms): 96 s on 4 vCPUs (AMD EPYC).", "r²SCAN+SOC single point with band energies (19 atoms, 6 k-points, bands at 6 k-points): 8 s on 16 vCPUs (AMD EPYC).", "r²SCAN+SOC single point with band energies (19 atoms, 6 k-points, bands at 6 k-points): 17 s on 4 vCPUs (AMD EPYC).", "HSE06 single point with unfolded bands (114 atoms, 1 k-point, bands at 6 k-points): 48 min on 16 vCPUs (AMD EPYC).", "Together these used 14 vCPU-hours and 3 s of an H100.", "Of these, the runs added for a random alloy's supercell (methods run: r²SCAN, a learned potential, HSE06, r²SCAN+SOC) used 14 vCPU-hours and 3 s of an H100.", "A calculation may also rest on runs that weren't added for it.", "Its runs, timed or not, include those on its pure end members."]}}